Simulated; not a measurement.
{"formula": "SrCaTe2", "space_group": "R-3m", "property": "infrared spectrum", "method": {"name": "r²SCAN+rVV10, from the harmonic vibrations at Γ and the Born charges, with the response to a field in r²SCAN", "program": "dft", "known_error": "In our tests of r²SCAN on 200 measured infrared and Raman lines of 41 crystals, half of the frequencies were within 1.6% and nine in ten within 7%, soft ones worst, but no intensity was compared with a measurement."}, "notes": ["By symmetry, the optical modes are A1g + Eg, seen in Raman spectra alone; and 2A2u + 2Eu, seen in infrared spectra alone.", "Only a few kinds of bond are examined in naming a mode's motion, so it may also stretch others.", "The lines are at their harmonic, transverse frequencies. Stability away from Γ wasn't calculated. Intensities are areas, averaged over directions and for a mole of the formula as it's written. A relative one has the largest as 100, and is null where symmetry forbids the line. Brackets give the direction of the field that is absorbed. Only the main shares of the kinetic energy are given.", "The values leave out spin–orbit coupling.", "The remaining notes are on the crystal's structure and ground state.", "The gap in r²SCAN+rVV10 is typically 20 to 30% too narrow, by our tests.", "With spin–orbit coupling a gap in r²SCAN+rVV10 is usually too narrow, so it needn't be nearer the real one than the gap without."], "structure": {"cell": {"a": 4.599, "c": 22.555}, "sites": [["Sr", "3a", 0, 0, 0], ["Ca", "3b", 0, 0, 0.5], ["Te", "6c", 0, 0, 0.2458]], "relaxed_in": "r²SCAN+rVV10", "starting_structure": "a calculated one from the Alexandria database"}, "values": {"infrared_active_lines": 4, "strongest_line_cm-1": 153, "its_intensity_km_per_mol": 494, "total_intensity_km_per_mol": 844, "highest_polar_longitudinal_frequency_cm-1": 217, "lines": [{"frequency_cm-1": 89, "symmetry": "Eg", "relative_intensity": null, "raman_active": true, "kinetic_energy": "Te 100%"}, {"frequency_cm-1": 109, "symmetry": "Eu (⊥ c)", "relative_intensity": 15, "raman_active": false, "kinetic_energy": "Sr 75%", "motion": "stretches Sr–Te"}, {"frequency_cm-1": 113, "symmetry": "A1g", "relative_intensity": null, "raman_active": true, "kinetic_energy": "Te 100%"}, {"frequency_cm-1": 132, "symmetry": "A2u (∥ c)", "relative_intensity": 42, "raman_active": false, "kinetic_energy": "Sr 63%, Te 31%", "motion": "stretches Sr–Te"}, {"frequency_cm-1": 153, "symmetry": "Eu (⊥ c)", "relative_intensity": 100, "raman_active": false, "kinetic_energy": "Ca 78%, Te 19%", "motion": "stretches Ca–Te"}, {"frequency_cm-1": 198, "symmetry": "A2u (∥ c)", "relative_intensity": 13, "raman_active": false, "kinetic_energy": "Ca 84%", "motion": "stretches Ca–Te"}]}, "ground_state": {"method": "r²SCAN+rVV10", "program": "dft", "energy_above_hull_meV_per_atom": 6, "magnetic_order": "none"}, "notes_on_the_results": {"notes": ["The Born charges, as means over directions and each element's atoms, are 2.38 for Sr, 2.34 for Ca and −2.36 for Te."]}, "run_times": {"this_property": ["r²SCAN+rVV10 finite-difference Γ-point phonons with their ground state (4 atoms, 108 k-points): 13 s on 16 vCPUs (AMD EPYC).", "r²SCAN DFPT permittivity and Born charges with their ground state (4 atoms, 108 k-points, further k-points of its own for the field's response): 34 s on 4 vCPUs (AMD EPYC).", "Together these used 5.7 vCPU-minutes."]}}